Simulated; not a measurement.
{"fragment": "IrCl(CO)", "formula": "IrCOCl", "face": "IrSi(011)", "about": "Part of a network of reactions for the thermal atomic layer deposition of IrSi on itself. The slab was cut from the crystal at rev-vdW-DF2's lattice (a = 5.556, b = 3.295, c = 6.265 Å), and is 7.4 Å thick, with its lowest 50% of atoms held and Si outermost. In rev-vdW-DF2 it had the lowest surface energy, by only 1 to 3%, of 38 endings of 9 low-index faces that aren't polar, each in its smallest cell, at chemical potentials midway between those of the film's equilibria with its two neighbouring solids. In rev-vdW-DF2's tests of this slab with Cl, CO and an adatom, a finer k-mesh than the energies' moved an energy of adsorption by up to 0.03 eV (1.6%), and more held layers by 0.07 eV (4.1%), where the percentages are of those energies' mean size.", "method": "Plane-wave PAW DFT. rev-vdW-DF2 made the structures and vibrations, from starts that learned potentials proposed, and r²SCAN+rVV10, optB88-vdW and RPBE are single points on those structures. optB88-vdW is close kin to rev-vdW-DF2, so their agreement shows little, and RPBE has no dispersion, so it binds large fragments too weakly. A star marks what is adsorbed. Each fragment is alone in its cell on a clean face, where a film that grows is crowded and rough. Energies are electronic, with no zero-point energy unless they say so. The slab is Ir48Si48, with its lowest 48 atoms held, in a cell of 1.57 nm² by 25 Å, with a dipole correction. Its k-mesh is 2×2 shifted for structures and 2×2 shifted for energies, which are extrapolated from a Gaussian smearing of 0.2 eV. Each energy had a search for lower electronic states. rev-vdW-DF2's also tested for a magnet, and the other methods have spin only where it found one. Free molecules and solids were relaxed in rev-vdW-DF2 too, in cells and meshes of their own, and each method has one cutoff for them and the slab. Atoms count as bonded within 1.22 times the sum of their covalent radii plus 0.1 Å, and hollows of different stacking aren't told apart. Wavenumbers are with the slab held still, so by the reduced mass the stretch of a bond to one of its atoms is too low, by up to about half where that atom is much the lighter.", "search": "The learned potential PET-MAD relaxed 112 starts, which were made by docking it at random sites. It then tried 64 changes to the lowest. Another learned potential relaxed 144 more starts. DFT relaxed 5 of the proposed structures.", "known_errors": ["Against 9 binding energies of H, O and small molecules on Ru, Rh and Ir, derived from measurements, the mean absolute error was 0.33 eV (29% of the mean size) in rev-vdW-DF2, 0.49 (43%) in r²SCAN+rVV10, 0.33 (29%) in optB88-vdW and 0.29 (25%) in RPBE. In rev-vdW-DF2, all of them were too strong. RPBE's error is mostly that of NH₃ and two alkanes, which it binds too weakly or not at all. In rev-vdW-DF2, 7 differences between them of over 0.2 eV (0.61 on average) were 25% off, and 100% had the right sign. So rev-vdW-DF2 missed our pass mark (0.2 eV and 25%, with differences under 50% off and 85% right in sign). Trends between faces are barely tested. No measured case had a halogen, a precursor or a large ligand, or was on Mo or a compound.", "In all 26 whole reactions that were checked against tabulated enthalpies (of metal halides, carbonyls and RuO₄), all four methods put the way from the gaseous precursor to the film too far uphill, by a mean 1.6 to 1.9 eV a molecule (47% to 57% of the mean size). Their spread doesn't show this error, and how it's shared among the steps is unknown.", "A random 75 early fragments were searched again, about three times as hard and from another seed. In rev-vdW-DF2 that found a state over 0.1 eV lower (3% of a mean formation energy) in 6 of them, by at most 0.8 eV. The larger ones among them had had about 50 to 65 starts on PET-MAD, where later ones have 112."], "first_starts_that_became_something_else_on_PET-MAD": {"Ir(CO)* + Cl*": 13}, "formation_energy_eV": {"reaction": "Ir(solid) + CH4(g) + H2O(g) + HCl(g) → IrCl(CO)* + 3.5 H2(g)", "rev-vdW-DF2": 0.43, "r²SCAN+rVV10": 0.5, "optB88-vdW": 0.29, "RPBE": 1.01, "range": "0.72 eV, 129% of their mean size (0.21 eV without RPBE)", "signs": "agree"}, "in_rev-vdW-DF2": {"bonded": "Ir to 4 Ir and 2 Si", "bonds_to_the_slab_Å": {"Ir1–Si(s)": [2.3, 2.59], "Ir1–Ir(s)": [2.72, 2.77, 2.92, 2.98]}, "own_bonds_Å": {"Ir1–C2": 1.86, "C2–O3": 1.16, "Ir1–Cl4": 2.36}, "bader_charge_e": -0.75, "bader_charges_e": {"Ir1": -0.16, "C2": 0.94, "O3": -1.1, "Cl4": -0.43}, "work_function_eV": {"clean": 4.95, "with_it": 5.32}, "d_band_centre_of_the_bonded_atoms_when_clean_eV": -2.11, "largest_move_of_a_slab_atom_Å": 0.29, "wavenumbers_cm-1": "46 60 68 77 109 113 141 295 459 485 510 1992", "poses_and_their_eV_above_it_on_the_structures_mesh": [["Ir to 4 Ir and 2 Si", 0.0], ["Ir to 2 Ir and 2 Si; Cl to 1 Ir", 0.18]], "structure_Å": "Ir1 0.00 0.00 0.97; C2 0.90 0.99 2.27; O3 1.42 1.64 3.07; Cl4 -1.15 -1.63 2.25; Si(s) 0.06 -0.07 -1.62; Ir(s) 0.78 -2.26 -0.80; Ir(s) 0.24 2.25 -0.87; Ir(s) 2.32 0.35 -0.50; Ir(s) -1.84 -1.25 -0.59; Si(s) -1.80 1.21 0.21"}, "doubts": ["Some of these results are doubtful; see the notes after them."], "notes_on_the_results": {"doubts": ["In DFT 1 of its 5 starts didn't stay whole, and the lowest of those became Ir(CO)* + Cl*, so this minimum may be a high and short-lived one, whose energy is no guide to how strongly the face binds it."]}, "run_times": ["a search for a fragment's poses with the learned potential PET-MAD (100 atoms): 505 s on 16 vCPUs (AMD EPYC).", "relaxations with a learned potential, and not DFT (100 atoms): 16 s on one shared H100.", "rev-vdW-DF2 relaxation of a slab, 6 runs (96 to 100 atoms): 55 to 1,022 s each on 16 vCPUs (AMD EPYC, Intel Xeon).", "rev-vdW-DF2 single point on a slab, with a search for lower electronic states, 3 runs (96 to 100 atoms): 29 to 322 s each on 16 vCPUs (AMD EPYC).", "r²SCAN+rVV10 single point on a slab, with a search for lower electronic states, 2 runs (96 to 100 atoms): 116 to 397 s each on 16 vCPUs (AMD EPYC, Intel Xeon).", "optB88-vdW single point on a slab, with a search for lower electronic states, 2 runs (96 to 100 atoms): 31 to 50 s each on 16 vCPUs (AMD EPYC).", "RPBE single point on a slab, with a search for lower electronic states, 2 runs (96 to 100 atoms): 21 to 46 s each on 16 vCPUs (AMD EPYC, Intel Xeon).", "rev-vdW-DF2 force constants of an adsorbate by finite differences in the DFT code (100 atoms): 502 s on 16 vCPUs (AMD EPYC)."]}